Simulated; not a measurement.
{"formula": "BaPd2PtIn4", "space_group": "R-3m", "property": "orbital make-up of the electronic states", "method": {"name": "r²SCAN, with Löwdin's projections of the states", "program": "our DFT code", "known_error": "In our tests on 61 crystals, our DFT code and VASP agreed within 0.05 eV on a centre and 1 point on a share nine times in ten, but another choice of orbitals often changes a share by 10 to 60% of itself, and typically moves a centre by 0.1 eV, or by 0.3 for an early metal's d and 0.7 for a metal's p."}, "notes": ["Our DFT code projects the states on free atoms' orbitals, made orthogonal by Löwdin's method, and our own script averages over energy, so counts and shares are approximate.", "A shell's centre is the mean energy of the middle 80% of its filled states, over all its element's atoms, and its marks are the means around their 10% and 90% points. Its count includes its share of the bonds, so a formally empty shell has one too.", "Energies are from the Fermi level, and states are counted down to −12 eV, or −17 for Ba 5p, In 5s and In 5p. A shell may have gaps between its marks, so its centre is a mean and needn't be a level. Weight in a distant band can pull a mark far out, and the centre too.", "Densities of states are of both spins, and are converged to about 5%, except beside narrow peaks and in dips. Those at the Fermi level are averaged over about 0.1 eV, so beside a steep edge they take in its tail.", "The rest of the states lies in shells that aren't named, such as most elements' outer s, or in no orbital, as between the atoms. Most metals' empty p shells aren't projected on, so their neighbours' counts and shares take in part of that weight.", "The empty d shell of Ba is projected on for the shares, and not for the counts.", "The d shell of Ba is wide enough to take in part of the neighbours' states, so its weight at the Fermi level can be too high.", "These states are calculated without spin–orbit coupling, which would split Ba 5p, In 5p and Pt 5d."], "structure": {"cell": {"a": 4.579, "c": 31.072}, "sites": [["Ba", "3a", 0, 0, 0], ["Pd", "6c", 0, 0, 0.2283], ["Pt", "3b", 0, 0, 0.5], ["In", "6c", 0, 0, 0.1348], ["In", "6c", 0, 0, 0.4087]], "relaxed_in": "r²SCAN", "starting_structure": "a calculated one from the Alexandria database"}, "values": {"filled_shells": {"Ba 5p": {"electrons_per_atom": 5.9, "centre_eV": -13.99, "lower_mark_eV": -14.3, "upper_mark_eV": -13.9}, "Pd 4d": {"electrons_per_atom": 9.4, "centre_eV": -3.05, "lower_mark_eV": -4.5, "upper_mark_eV": -1.9}, "Pt 5d": {"electrons_per_atom": 9.1, "centre_eV": -3.48, "lower_mark_eV": -5.4, "upper_mark_eV": -1.9}, "In 5s": {"electrons_per_atom": 1.2, "centre_eV": -5.7, "lower_mark_eV": -8.6, "upper_mark_eV": -1.4}, "In 5p": {"electrons_per_atom": 2.2, "centre_eV": -3.14, "lower_mark_eV": -7.5, "upper_mark_eV": -0.6}}, "states_at_the_fermi_level_per_eV_per_atom": 0.35, "mean_states_per_eV_per_atom_in_ranges_from_the_fermi_level": {"−1.5 to 0 eV": 0.49, "−0.3 to 0 eV": 0.33, "0 to 0.3 eV": 0.38, "0 to 1.5 eV": 0.37}, "shares_at_the_fermi_level_percent": {"In 5p": 46, "Pd 4d": 15, "Ba 5d": 15, "In 5s": 9, "Pt 5d": 8, "the rest": 8}, "states_at_the_fermi_level_per_eV_per_atom_of_its_element": {"Ba 5d": 0.41, "Pd 4d": 0.21, "Pt 5d": 0.23, "In 5s": 0.061, "In 5p": 0.32}}, "ground_state": {"method": "r²SCAN", "program": "our DFT code", "energy_above_hull_meV_per_atom": 80, "magnetic_order": "none"}, "notes_on_the_results": {"notes": ["Within 1.5 eV of the Fermi level the density of states, per eV and atom and averaged over about 0.1 eV, is highest (0.71) at −1.20 eV. It stays above half of that from −1.78 to −0.28 eV, which reaches beyond those 1.5 eV. Within 1.5 eV of the Fermi level it is lowest (0.30) at the upper end of that range."]}, "run_times": {"this_property": ["Our DFT code, r²SCAN single point with density of states, 2 runs (8 atoms, 9×9×9 k-mesh, 17×17×17 k-mesh for the density of states): 28 to 57 s each on 16 vCPUs.", "Of these, the runs added for the analysis of the shells (methods run: r²SCAN) used 7.5 vCPU-minutes.", "Of these, the runs added for the analysis of the Fermi level (methods run: r²SCAN) used 15 vCPU-minutes.", "A calculation may also rest on runs that weren't added for it."]}}